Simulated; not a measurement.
{"formula": "BaY2Si2O7F2", "space_group": "P-1", "property": "infrared spectrum", "method": {"name": "r²SCAN, from the harmonic vibrations at Γ and the Born charges", "program": "dft", "known_error": "In our tests of r²SCAN on 200 measured infrared and Raman lines of 41 crystals, half of the frequencies were within 1.6% and nine in ten within 7%, soft ones worst, but no intensity was compared with a measurement."}, "notes": ["By symmetry, the optical modes are 42Ag, seen in Raman spectra alone; and 39Au, seen in infrared spectra alone.", "Only a few kinds of bond are examined in naming a mode's motion, so it may also stretch others.", "The lines are at their harmonic, transverse frequencies. Stability away from Γ wasn't calculated. Intensities are areas, averaged over directions and for a mole of the formula as it's written. A relative one has the largest as 100, and is null where symmetry forbids the line. Only the main shares of the kinetic energy are given.", "The remaining notes are on the crystal's structure and ground state.", "The gap in r²SCAN is typically 20 to 30% too narrow, by our tests."], "caution": "Some of these results are doubtful; see the notes after them.", "structure": {"cell": {"a": 5.168, "b": 6.842, "c": 11.744, "alpha": 92.96, "beta": 102.14, "gamma": 111.48}, "sites": [["Ba", "2i", 0.094, 0.3803, 0.2497], ["Y", "2i", 0.1729, 0.2017, 0.624], ["Y", "2i", 0.3166, 0.1948, 0.9559], ["Si", "2i", 0.2722, 0.9321, 0.218], ["Si", "2i", 0.372, 0.7516, 0.5656], ["O", "2i", 0.0215, 0.2737, 0.7909], ["O", "2i", 0.1272, 0.8534, 0.5558], ["O", "2i", 0.1722, 0.0587, 0.1168], ["O", "2i", 0.2942, 0.554, 0.6399], ["O", "2i", 0.3171, 0.0689, 0.3476], ["O", "2i", 0.4253, 0.7027, 0.4395], ["O", "2i", 0.448, 0.1183, 0.7846], ["F", "2i", 0.2862, 0.8261, 0.9457], ["F", "2i", 0.346, 0.4817, 0.0705]], "relaxed_in": "r²SCAN", "starting_structure": "a measured one from the Crystallography Open Database"}, "values": {"infrared_active_lines": 39, "strongest_line_cm-1": 874, "its_intensity_km_per_mol": 1073, "total_intensity_km_per_mol": 9062, "highest_polar_longitudinal_frequency_cm-1": 1080, "lines": [{"frequency_cm-1": 65, "symmetry": "Ag", "relative_intensity": null, "raman_active": true, "kinetic_energy": "Ba 68%, F 17%"}, {"frequency_cm-1": 85, "symmetry": "Ag", "relative_intensity": null, "raman_active": true, "kinetic_energy": "Ba 76%"}, {"frequency_cm-1": 89, "symmetry": "Au", "relative_intensity": 6, "raman_active": false, "kinetic_energy": "Ba 57%, Y 19%"}, {"frequency_cm-1": 93, "symmetry": "Au", "relative_intensity": 1, "raman_active": false, "kinetic_energy": "Y 43%, F 22%, Ba 19%"}, {"frequency_cm-1": 96, "symmetry": "Ag", "relative_intensity": null, "raman_active": true, "kinetic_energy": "Ba 35%, F 28%, Y 16%"}, {"frequency_cm-1": 106, "symmetry": "Ag", "relative_intensity": null, "raman_active": true, "kinetic_energy": "Ba 68%"}, {"frequency_cm-1": 113, "symmetry": "Au", "relative_intensity": 5, "raman_active": false, "kinetic_energy": "Ba 49%, Y 24%, O 18%"}, {"frequency_cm-1": 122, "symmetry": "Au", "relative_intensity": 2, "raman_active": false, "kinetic_energy": "Y 53%, O 19%"}, {"frequency_cm-1": 133, "symmetry": "Au", "relative_intensity": 5, "raman_active": false, "kinetic_energy": "Ba 64%, Y 18%"}, {"frequency_cm-1": 136, "symmetry": "Ag", "relative_intensity": null, "raman_active": true, "kinetic_energy": "Y 42%, F 39%"}, {"frequency_cm-1": 145, "symmetry": "Ag", "relative_intensity": null, "raman_active": true, "kinetic_energy": "Y 41%, Ba 23%, O 20%"}, {"frequency_cm-1": 157, "symmetry": "Au", "relative_intensity": 3, "raman_active": false, "kinetic_energy": "F 54%, Y 33%"}, {"frequency_cm-1": 161, "symmetry": "Ag", "relative_intensity": null, "raman_active": true, "kinetic_energy": "Y 44%, O 30%, F 21%"}, {"frequency_cm-1": 168, "symmetry": "Ag", "relative_intensity": null, "raman_active": true, "kinetic_energy": "Y 49%, O 33%"}, {"frequency_cm-1": 175, "symmetry": "Ag", "relative_intensity": null, "raman_active": true, "kinetic_energy": "Y 48%, O 24%"}, {"frequency_cm-1": 176, "symmetry": "Au", "relative_intensity": 8, "raman_active": false, "kinetic_energy": "F 38%, Y 31%, O 24%"}, {"frequency_cm-1": 178, "symmetry": "Ag", "relative_intensity": null, "raman_active": true, "kinetic_energy": "O 55%, Y 20%, F 15%"}, {"frequency_cm-1": 183, "symmetry": "Au", "relative_intensity": 15, "raman_active": false, "kinetic_energy": "F 59%, O 24%", "motion": "stretches Y–F"}, {"frequency_cm-1": 191, "symmetry": "Ag", "relative_intensity": null, "raman_active": true, "kinetic_energy": "O 47%, Y 33%"}, {"frequency_cm-1": 191, "symmetry": "Au", "relative_intensity": 6, "raman_active": false, "kinetic_energy": "F 50%, O 24%, Y 19%"}, {"frequency_cm-1": 200, "symmetry": "Ag", "relative_intensity": null, "raman_active": true, "kinetic_energy": "Y 69%, F 15%"}, {"frequency_cm-1": 211, "symmetry": "Au", "relative_intensity": 20, "raman_active": false, "kinetic_energy": "Y 34%, O 34%, F 26%"}, {"frequency_cm-1": 213, "symmetry": "Au", "relative_intensity": 17, "raman_active": false, "kinetic_energy": "O 47%, Y 24%"}, {"frequency_cm-1": 213, "symmetry": "Ag", "relative_intensity": null, "raman_active": true, "kinetic_energy": "Y 51%, O 34%"}, {"frequency_cm-1": 219, "symmetry": "Ag", "relative_intensity": null, "raman_active": true, "kinetic_energy": "O 62%, Si 24%", "motion": "shifts Si₂O₇ groups"}, {"frequency_cm-1": 220, "symmetry": "Au", "relative_intensity": 7, "raman_active": false, "kinetic_energy": "O 56%, Y 19%, F 15%"}, {"frequency_cm-1": 229, "symmetry": "Ag", "relative_intensity": null, "raman_active": true, "kinetic_energy": "Y 38%, F 34%, O 24%"}, {"frequency_cm-1": 232, "symmetry": "Au", "relative_intensity": 16, "raman_active": false, "kinetic_energy": "O 51%, Y 24%"}, {"frequency_cm-1": 238, "symmetry": "Ag", "relative_intensity": null, "raman_active": true, "kinetic_energy": "O 52%, Y 26%, Si 19%"}, {"frequency_cm-1": 249, "symmetry": "Au", "relative_intensity": 31, "raman_active": false, "kinetic_energy": "O 53%, Y 19%, F 17%"}, {"frequency_cm-1": 251, "symmetry": "Ag", "relative_intensity": null, "raman_active": true, "kinetic_energy": "F 45%, O 33%, Y 16%"}, {"frequency_cm-1": 257, "symmetry": "Au", "relative_intensity": 28, "raman_active": false, "kinetic_energy": "O 49%, Y 32%"}, {"frequency_cm-1": 259, "symmetry": "Ag", "relative_intensity": null, "raman_active": true, "kinetic_energy": "O 58%, Y 20%, Si 18%"}, {"frequency_cm-1": 274, "symmetry": "Au", "relative_intensity": 10, "raman_active": false, "kinetic_energy": "O 70%", "motion": "stretches Y–O"}, {"frequency_cm-1": 280, "symmetry": "Au", "relative_intensity": 37, "raman_active": false, "kinetic_energy": "O 51%, Y 19%, F 19%"}, {"frequency_cm-1": 284, "symmetry": "Ag", "relative_intensity": null, "raman_active": true, "kinetic_energy": "O 71%"}, {"frequency_cm-1": 294, "symmetry": "Ag", "relative_intensity": null, "raman_active": true, "kinetic_energy": "O 49%, F 40%"}, {"frequency_cm-1": 294, "symmetry": "Au", "relative_intensity": 8, "raman_active": false, "kinetic_energy": "O 63%, F 22%"}, {"frequency_cm-1": 307, "symmetry": "Ag", "relative_intensity": null, "raman_active": true, "kinetic_energy": "O 55%, F 30%"}, {"frequency_cm-1": 317, "symmetry": "Ag", "relative_intensity": null, "raman_active": true, "kinetic_energy": "F 49%, O 38%", "motion": "stretches Y–F"}, {"frequency_cm-1": 321, "symmetry": "Au", "relative_intensity": 12, "raman_active": false, "kinetic_energy": "O 65%, F 23%"}, {"frequency_cm-1": 336, "symmetry": "Au", "relative_intensity": 26, "raman_active": false, "kinetic_energy": "F 64%, O 21%", "motion": "stretches Y–F"}, {"frequency_cm-1": 348, "symmetry": "Ag", "relative_intensity": null, "raman_active": true, "kinetic_energy": "O 81%", "motion": "bends Si₂O₇ groups"}, {"frequency_cm-1": 357, "symmetry": "Au", "relative_intensity": 12, "raman_active": false, "kinetic_energy": "O 84%", "motion": "bends Si₂O₇ groups"}, {"frequency_cm-1": 364, "symmetry": "Au", "relative_intensity": 6, "raman_active": false, "kinetic_energy": "O 80%", "motion": "bends Si₂O₇ groups"}, {"frequency_cm-1": 365, "symmetry": "Ag", "relative_intensity": null, "raman_active": true, "kinetic_energy": "O 67%, F 25%", "motion": "bends Si₂O₇ groups"}, {"frequency_cm-1": 369, "symmetry": "Ag", "relative_intensity": null, "raman_active": true, "kinetic_energy": "O 78%", "motion": "bends Si₂O₇ groups"}, {"frequency_cm-1": 377, "symmetry": "Au", "relative_intensity": 3, "raman_active": false, "kinetic_energy": "O 63%, F 20%", "motion": "bends Si₂O₇ groups"}, {"frequency_cm-1": 390, "symmetry": "Ag", "relative_intensity": null, "raman_active": true, "kinetic_energy": "F 68%, O 23%"}, {"frequency_cm-1": 403, "symmetry": "Ag", "relative_intensity": null, "raman_active": true, "kinetic_energy": "O 67%, F 27%", "motion": "bends Si₂O₇ groups"}, {"frequency_cm-1": 416, "symmetry": "Au", "relative_intensity": 11, "raman_active": false, "kinetic_energy": "O 77%", "motion": "bends Si₂O₇ groups"}, {"frequency_cm-1": 421, "symmetry": "Ag", "relative_intensity": null, "raman_active": true, "kinetic_energy": "F 48%, O 47%"}, {"frequency_cm-1": 426, "symmetry": "Au", "relative_intensity": 37, "raman_active": false, "kinetic_energy": "F 46%, O 39%", "motion": "stretches Y–F"}, {"frequency_cm-1": 450, "symmetry": "Au", "relative_intensity": 6, "raman_active": false, "kinetic_energy": "O 72%, Si 24%", "motion": "bends Si₂O₇ groups"}, {"frequency_cm-1": 456, "symmetry": "Ag", "relative_intensity": null, "raman_active": true, "kinetic_energy": "O 85%", "motion": "bends Si₂O₇ groups"}, {"frequency_cm-1": 457, "symmetry": "Au", "relative_intensity": 3, "raman_active": false, "kinetic_energy": "O 76%, Si 23%", "motion": "bends Si₂O₇ groups"}, {"frequency_cm-1": 469, "symmetry": "Ag", "relative_intensity": null, "raman_active": true, "kinetic_energy": "O 71%, Si 24%", "motion": "bends Si₂O₇ groups"}, {"frequency_cm-1": 493, "symmetry": "Au", "relative_intensity": 34, "raman_active": false, "kinetic_energy": "O 74%, Si 21%", "motion": "bends Si₂O₇ groups"}, {"frequency_cm-1": 504, "symmetry": "Ag", "relative_intensity": null, "raman_active": true, "kinetic_energy": "O 80%, Si 18%", "motion": "bends Si₂O₇ groups"}, {"frequency_cm-1": 508, "symmetry": "Au", "relative_intensity": 10, "raman_active": false, "kinetic_energy": "O 78%, Si 20%", "motion": "bends Si₂O₇ groups"}, {"frequency_cm-1": 528, "symmetry": "Ag", "relative_intensity": null, "raman_active": true, "kinetic_energy": "O 71%, Si 25%", "motion": "bends Si₂O₇ groups"}, {"frequency_cm-1": 544, "symmetry": "Au", "relative_intensity": 14, "raman_active": false, "kinetic_energy": "O 72%, Si 20%", "motion": "bends Si₂O₇ groups"}, {"frequency_cm-1": 559, "symmetry": "Ag", "relative_intensity": null, "raman_active": true, "kinetic_energy": "O 76%, Si 23%", "motion": "bends Si₂O₇ groups"}, {"frequency_cm-1": 573, "symmetry": "Ag", "relative_intensity": null, "raman_active": true, "kinetic_energy": "O 81%, Si 16%", "motion": "bends Si₂O₇ groups"}, {"frequency_cm-1": 580, "symmetry": "Au", "relative_intensity": 5, "raman_active": false, "kinetic_energy": "O 81%, Si 17%", "motion": "bends Si₂O₇ groups"}, {"frequency_cm-1": 678, "symmetry": "Au", "relative_intensity": 25, "raman_active": false, "kinetic_energy": "O 53%, Si 47%", "motion": "stretches Si–O symmetrically"}, {"frequency_cm-1": 685, "symmetry": "Ag", "relative_intensity": null, "raman_active": true, "kinetic_energy": "O 53%, Si 47%", "motion": "stretches Si–O symmetrically"}, {"frequency_cm-1": 836, "symmetry": "Au", "relative_intensity": 43, "raman_active": false, "kinetic_energy": "O 80%, Si 19%", "motion": "stretches Si–O"}, {"frequency_cm-1": 851, "symmetry": "Ag", "relative_intensity": null, "raman_active": true, "kinetic_energy": "O 82%, Si 18%", "motion": "stretches Si–O"}, {"frequency_cm-1": 874, "symmetry": "Au", "relative_intensity": 100, "raman_active": false, "kinetic_energy": "O 62%, Si 38%", "motion": "stretches Si–O"}, {"frequency_cm-1": 887, "symmetry": "Ag", "relative_intensity": null, "raman_active": true, "kinetic_energy": "O 63%, Si 37%", "motion": "stretches Si–O"}, {"frequency_cm-1": 901, "symmetry": "Au", "relative_intensity": 26, "raman_active": false, "kinetic_energy": "O 88%", "motion": "stretches Si–O antisymmetrically"}, {"frequency_cm-1": 904, "symmetry": "Ag", "relative_intensity": null, "raman_active": true, "kinetic_energy": "O 87%", "motion": "stretches Si–O"}, {"frequency_cm-1": 922, "symmetry": "Au", "relative_intensity": 94, "raman_active": false, "kinetic_energy": "O 59%, Si 41%", "motion": "stretches Si–O antisymmetrically"}, {"frequency_cm-1": 928, "symmetry": "Au", "relative_intensity": 20, "raman_active": false, "kinetic_energy": "O 76%, Si 24%", "motion": "stretches Si–O"}, {"frequency_cm-1": 935, "symmetry": "Ag", "relative_intensity": null, "raman_active": true, "kinetic_energy": "O 64%, Si 35%", "motion": "stretches Si–O antisymmetrically"}, {"frequency_cm-1": 952, "symmetry": "Ag", "relative_intensity": null, "raman_active": true, "kinetic_energy": "O 68%, Si 32%", "motion": "stretches Si–O"}, {"frequency_cm-1": 974, "symmetry": "Ag", "relative_intensity": null, "raman_active": true, "kinetic_energy": "O 55%, Si 45%", "motion": "stretches Si–O antisymmetrically"}, {"frequency_cm-1": 985, "symmetry": "Au", "relative_intensity": 80, "raman_active": false, "kinetic_energy": "O 56%, Si 44%", "motion": "stretches Si–O antisymmetrically"}, {"frequency_cm-1": 998, "symmetry": "Ag", "relative_intensity": null, "raman_active": true, "kinetic_energy": "O 57%, Si 43%", "motion": "stretches Si–O antisymmetrically"}, {"frequency_cm-1": 1041, "symmetry": "Au", "relative_intensity": 52, "raman_active": false, "kinetic_energy": "O 56%, Si 43%", "motion": "stretches Si–O antisymmetrically"}]}, "ground_state": {"method": "r²SCAN", "program": "dft", "energy_above_hull_meV_per_atom": 0, "magnetic_order": "none"}, "notes_on_the_results": {"notes": ["The second strongest line, at 922 cm⁻¹, is 94% as strong as the strongest, so a small error could make them change places.", "The Born charges, as means over directions and each element's atoms, are 2.72 for Ba, 3.76 for Y, 3.12 for Si, −1.97 for O and −1.34 for F. A line's dipole needn't follow from the mean Born charges, since their principal values run from −2.89 to −1.23 for O and from −1.89 to −0.72 for F."]}, "run_times": {"this_property": ["r²SCAN DFPT Γ-point phonons, permittivity and Born charges with their ground state (28 atoms, 30 k-points, further k-points of its own for the field's response): 90 s on 16 vCPUs (AMD EPYC)."]}}